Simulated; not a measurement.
{"conductor": "MoSi2 (C11b)", "space_group": "I4/mmm (139)", "shape": "a free-standing (110) film", "atoms_in_the_bare_cut's_repeat": "Mo18Si36", "nominal_thickness_nm_at_r²SCAN's_lattice": 4.08, "series": ["The (110) films of MoSi2 (C11b)"], "about": "The ballistic conductance counts the channels that are open along the current, with the atoms at rest. It's the most that this perfect periodic structure could pass, with ideal contacts, and isn't a resistivity: a real line conducts far less once it's longer than a mean free path, and roughness can scatter its surface's states most.", "method": "Plane-wave PAW DFT in VASP, in r²SCAN, PBEsol and RPBE, at 450 eV, with the datasets Si and Mo_pv, about 15 Å of vacuum and no dipole correction. The structure is r²SCAN's, and in PBEsol and RPBE it's scaled evenly to that method's own bulk volume, without being relaxed again. The self-consistent run, which gives the work function, has a Gaussian smearing of 0.06 eV, and k-points that span 60 Å or more. In its fixed potential we took the bands and their slopes at 598 k-points in r²SCAN, on a mesh that is 2 times as fine near the Fermi level. Our own script then continued each level linearly across its cell of that mesh, found the chemical potential at 300 K, and averaged the number of open channels over the electrons' energies. The bulk's values are calculated likewise, along the same direction. The nominal thickness is that of a layer that holds the conductor's atoms at the bulk's mean volume for an atom. The excess energy is at 0 K, over as much of the bulk crystal as its atoms make. 1 fΩ m² is 10⁻¹⁵ Ω m², and one quantum is 77.5 µS.", "structure_found_by": "It's a flat cut through the crystal. It keeps r²SCAN's bulk lattice along its plane, in the shortest repeat. PBEsol relaxed all its atoms, both as cut and from a shaken start with no symmetry. The shaken one ended no lower, to within 14 meV, so r²SCAN then relaxed the other. Longer repeats and other packings weren't searched, so it needn't be the lowest form, and a real film might reconstruct or break up. r²SCAN's relaxation has 0.1 eV of smearing, and k-points that span 40 Å or more. With those it also tried a start with parallel moments and one with mixed signs. No moment of 0.1 μB stayed that lowers the cell by 3 meV, so the final runs start with no spin.", "tests": "Our sums gave free electrons' exact conductance within 1% in one, two and three dimensions, but they can miscount at a node or a small gap, usually upwards, unless the mesh there is very fine. Several metals' bulk conductances are within about 1% of those that a second code, our DFT code, gave by another method, and CoSi's and CuAl2's within 3%. A finer mesh moved most tested bulks' by at most about 1%. In seven films, of Cu, Ru, Mo, NiAl, MoP, CoSi and NbAs, a cutoff of 600 eV, 5 Å more vacuum, denser k-points or a finer mesh for the bands moved r²SCAN's conductance by at most 1.1%, its excess energy by 0.4% and its work function by 0.03 eV (0.7%). ", "lab_check": "The conductance hasn't been checked against measurements. The work functions missed our check, on 24 clean faces of ten elements, in films of 1.5 nm or more, against Derry, Kern and Worth's recommended values (as arXiv:1902.07811 quotes them). On average r²SCAN's were 0.28 eV (5.9%) off, PBEsol's 0.20 eV (4.2%) and RPBE's 0.41 eV (8.7%), mostly too low, where our mark was 5%. Their changes between faces were 38 to 43% off, against a mark of 35%, though about 89% had the right sign.", "results": {"r²SCAN": {"ballistic_conductance_along": {"[1-1-1]": {"in_quanta_of_2e2_over_h_per_nm_of_width": 9.9, "per_area_of_the_cross_section_per_fOhm_m2": 0.188, "the_bulk's_per_fOhm_m2": 0.135, "over_the_bulk's": 1.39, "quanta_with_the_chemical_potential_shifted_by_eV": {"-0.2": 7.64, "-0.1": 7.85, "+0.1": 11.1, "+0.2": 11.1}, "conductivity_over_the_bulk's_if_all_states_had_one_lifetime": 0.945}, "[1-10]": {"in_quanta_of_2e2_over_h_per_nm_of_width": 9.72, "per_area_of_the_cross_section_per_fOhm_m2": 0.185, "the_bulk's_per_fOhm_m2": 0.113, "over_the_bulk's": 1.64, "quanta_with_the_chemical_potential_shifted_by_eV": {"-0.2": 7.03, "-0.1": 6.99, "+0.1": 12.5, "+0.2": 13.0}, "conductivity_over_the_bulk's_if_all_states_had_one_lifetime": 1.0}}, "density_of_states_at_the_chemical_potential_per_eV_and_atom_of_the_conductor": 0.178, "the_bulk's_density_of_states": 0.0679, "work_function_eV": 4.05, "excess_energy_eV_per_atom": 0.094, "excess_energy_per_nominal_surface_J_m2": 2.3}, "PBEsol": {"lengths_scaled_by": 0.9975, "ballistic_conductance_along": {"[1-1-1]": {"in_quanta_of_2e2_over_h_per_nm_of_width": 11.3, "per_area_of_the_cross_section_per_fOhm_m2": 0.215, "the_bulk's_per_fOhm_m2": 0.156, "over_the_bulk's": 1.38, "quanta_with_the_chemical_potential_shifted_by_eV": {"-0.2": 8.77, "-0.1": 8.97, "+0.1": 12.2, "+0.2": 12.3}, "conductivity_over_the_bulk's_if_all_states_had_one_lifetime": 0.967}, "[1-10]": {"in_quanta_of_2e2_over_h_per_nm_of_width": 11.3, "per_area_of_the_cross_section_per_fOhm_m2": 0.216, "the_bulk's_per_fOhm_m2": 0.122, "over_the_bulk's": 1.77, "quanta_with_the_chemical_potential_shifted_by_eV": {"-0.2": 7.87, "-0.1": 7.8, "+0.1": 13.2, "+0.2": 13.6}, "conductivity_over_the_bulk's_if_all_states_had_one_lifetime": 1.14}}, "density_of_states_at_the_chemical_potential_per_eV_and_atom_of_the_conductor": 0.197, "the_bulk's_density_of_states": 0.0801, "work_function_eV": 4.23, "excess_energy_eV_per_atom": 0.1, "excess_energy_per_nominal_surface_J_m2": 2.45}, "RPBE": {"lengths_scaled_by": 1.0085, "ballistic_conductance_along": {"[1-1-1]": {"in_quanta_of_2e2_over_h_per_nm_of_width": 10.6, "per_area_of_the_cross_section_per_fOhm_m2": 0.2, "the_bulk's_per_fOhm_m2": 0.145, "over_the_bulk's": 1.38, "quanta_with_the_chemical_potential_shifted_by_eV": {"-0.2": 8.58, "-0.1": 8.47, "+0.1": 11.6, "+0.2": 11.8}, "conductivity_over_the_bulk's_if_all_states_had_one_lifetime": 0.953}, "[1-10]": {"in_quanta_of_2e2_over_h_per_nm_of_width": 10.3, "per_area_of_the_cross_section_per_fOhm_m2": 0.194, "the_bulk's_per_fOhm_m2": 0.116, "over_the_bulk's": 1.68, "quanta_with_the_chemical_potential_shifted_by_eV": {"-0.2": 7.79, "-0.1": 7.3, "+0.1": 12.6, "+0.2": 12.8}, "conductivity_over_the_bulk's_if_all_states_had_one_lifetime": 1.06}}, "density_of_states_at_the_chemical_potential_per_eV_and_atom_of_the_conductor": 0.197, "the_bulk's_density_of_states": 0.0802, "work_function_eV": 4.0, "excess_energy_eV_per_atom": 0.084, "excess_energy_per_nominal_surface_J_m2": 2.02}, "PBEsol+SOC": {"no_result": "A run in PBEsol+SOC gave no result, as it passed its time limit."}}, "agreement_on_the_conductance_per_area": {"[1-1-1]": {"range_across_methods_as_percent_of_their_mean": 14, "it_is": "above the bulk's in every method"}, "[1-10]": {"range_across_methods_as_percent_of_their_mean": 16, "it_is": "above the bulk's in every method"}}, "inside_the_film": {"about": "In r²SCAN. The shares of the conductance along [1-1-1] weigh each state by its projections on the atoms' spheres, which favour d orbitals.", "layers": 18, "spacings_of_the_top_layers_in_the_bulk_and_here_A": [[2.265, 2.22], [2.265, 2.273], [2.265, 2.263]], "percent_of_the_conductance_by_layer_from_the_top": [["MoSi2", 21.4], ["MoSi2", 4.5], ["MoSi2", 3.9], ["MoSi2", 3.5], ["MoSi2", 3.3], ["MoSi2", 3.1], ["MoSi2", 3.3], ["MoSi2", 3.5], ["MoSi2", 3.5], ["MoSi2", 3.5], ["MoSi2", 3.5], ["MoSi2", 3.3], ["MoSi2", 3.1], ["MoSi2", 3.3], ["MoSi2", 3.5], ["MoSi2", 3.9], ["MoSi2", 4.5], ["MoSi2", 21.4]], "surface_states": {"about": "States with over three quarters of their weight within 5 Å of the outermost atoms. We haven't tested which of them are topological.", "percent_of_the_conductance": 42, "percent_of_the_atoms_that_lie_there": 33}}, "structure_in_r²SCAN": {"repeat_A": [[4.5187, 0.0, 0.0], [2.2478, 3.9199, 0.0]], "currents'_directions": {"[1-1-1]": [1.0, 0.0, 0.0], "[1-10]": [0.501, -0.865, 0.0]}, "atoms_A": [["Si", 1.102, 0.638, 7.512], ["Si", 5.665, 3.282, 7.512], ["Mo", 3.383, 1.96, 7.593], ["Si", 4.494, 2.604, 9.744], ["Si", 2.272, 1.316, 9.744], ["Mo", 0.0, 0.0, 9.788], ["Si", 1.119, 0.648, 12.029], ["Si", 5.648, 3.272, 12.029], ["Mo", 3.383, 1.96, 12.037], ["Si", 4.499, 2.607, 14.293], ["Si", 2.267, 1.313, 14.293], ["Mo", 0.0, 0.0, 14.299], ["Si", 1.115, 0.646, 16.558], ["Si", 5.651, 3.274, 16.558], ["Mo", 3.383, 1.96, 16.561], ["Si", 4.498, 2.606, 18.823], ["Si", 2.268, 1.314, 18.823], ["Mo", 0.0, 0.0, 18.825], ["Si", 1.115, 0.646, 21.089], ["Si", 5.652, 3.274, 21.089], ["Mo", 3.383, 1.96, 21.09], ["Si", 4.498, 2.606, 23.355], ["Si", 2.269, 1.314, 23.355], ["Mo", 0.0, 0.0, 23.355], ["Si", 1.114, 0.646, 25.618], ["Si", 5.652, 3.274, 25.618], ["Mo", 3.383, 1.96, 25.619], ["Si", 4.498, 2.606, 27.882], ["Si", 2.269, 1.314, 27.882], ["Mo", 0.0, 0.0, 27.881], ["Si", 1.115, 0.646, 30.145], ["Si", 5.652, 3.274, 30.145], ["Mo", 3.383, 1.96, 30.145], ["Si", 4.498, 2.606, 32.411], ["Si", 2.269, 1.314, 32.411], ["Mo", 0.0, 0.0, 32.41], ["Si", 1.115, 0.646, 34.677], ["Si", 5.652, 3.274, 34.677], ["Mo", 3.383, 1.96, 34.675], ["Si", 4.499, 2.606, 36.942], ["Si", 2.268, 1.314, 36.942], ["Mo", 0.0, 0.0, 36.939], ["Si", 1.116, 0.647, 39.207], ["Si", 5.65, 3.273, 39.207], ["Mo", 3.383, 1.96, 39.201], ["Si", 4.502, 2.608, 41.471], ["Si", 2.264, 1.312, 41.471], ["Mo", 0.0, 0.0, 41.463], ["Si", 1.111, 0.644, 43.756], ["Si", 5.655, 3.276, 43.756], ["Mo", 3.383, 1.96, 43.712], ["Si", 4.485, 2.598, 45.988], ["Si", 2.282, 1.322, 45.988], ["Mo", 0.0, 0.0, 45.907]]}, "run_times": ["r²SCAN relaxation of a bulk crystal, in VASP, 2 runs (3 atoms): 66 to 120 s each on 16 vCPUs (AMD EPYC).", "r²SCAN bands of a bulk crystal, in VASP (3 atoms): 1,870 s on 32 vCPUs (AMD EPYC).", "PBEsol relaxation of a bulk crystal, in VASP, 2 runs (3 atoms): 22 to 82 s each on 16 vCPUs (AMD EPYC).", "PBEsol bands of a bulk crystal, in VASP (3 atoms): 636 s on 32 vCPUs (AMD EPYC).", "RPBE relaxation of a bulk crystal, in VASP, 2 runs (3 atoms): 21 to 88 s each on 16 vCPUs (AMD EPYC).", "RPBE bands of a bulk crystal, in VASP (3 atoms): 575 s on 32 vCPUs (AMD EPYC).", "PBEsol bands with spin–orbit coupling of a bulk crystal, in VASP (3 atoms): 6,465 s on 32 vCPUs (AMD EPYC).", "PBEsol relaxation of a film, in VASP, 2 runs (54 atoms): 3,466 to 6,453 s each on 32 vCPUs (Intel Xeon).", "r²SCAN relaxation of a film, in VASP (54 atoms): 11,761 s on 32 vCPUs (Intel Xeon).", "r²SCAN single point of a film, in VASP, 2 runs (54 atoms): 6,903 to 16,512 s each on 32 vCPUs (Intel Xeon).", "r²SCAN bands of a film, in VASP (54 atoms): 36,904 s on 32 vCPUs (AMD EPYC).", "r²SCAN single point of a bulk crystal, in VASP (3 atoms): 159 s on 16 vCPUs (Intel Xeon).", "PBEsol bands of a film, in VASP (54 atoms): 20,607 s on 32 vCPUs (Intel Xeon).", "PBEsol single point of a bulk crystal, in VASP (3 atoms): 127 s on 16 vCPUs (AMD EPYC).", "RPBE bands of a film, in VASP (54 atoms): 20,588 s on 32 vCPUs (Intel Xeon).", "RPBE single point of a bulk crystal, in VASP (3 atoms): 90 s on 16 vCPUs (Intel Xeon).", "single point or bands in VASP, with no result as it passed its time limit, 2 runs: 60,004 s each on 32 vCPUs (Intel Xeon)."]}